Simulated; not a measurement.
{"formula": "BaRu2Ga2C", "space_group": "P4/mmm", "property": "orbital make-up of the electronic states", "method": {"name": "r²SCAN, with Löwdin's projections of the states", "program": "our DFT code", "known_error": "In our tests on 61 crystals, our DFT code and VASP agreed within 0.05 eV on a centre and 1 point on a share nine times in ten, but another choice of orbitals often changes a share by 10 to 60% of itself, and typically moves a centre by 0.1 eV, or by 0.3 for an early metal's d and 0.7 for a metal's p."}, "notes": ["Our DFT code projects the states on free atoms' orbitals, made orthogonal by Löwdin's method, and our own script averages over energy, so counts and shares are approximate.", "A shell's centre is the mean energy of the middle 80% of its filled states, over all its element's atoms, and its marks are the means around their 10% and 90% points. Its count includes its share of the bonds, so a formally empty shell has one too.", "Energies are from the Fermi level, and states are counted down to −12 eV, or −17 for Ba 5p, Ga 4s, Ga 4p and C 2p. A shell may have gaps between its marks, so its centre is a mean and needn't be a level. Weight in a distant band can pull a mark far out, and the centre too.", "Densities of states are of both spins, and are converged to about 5%, except beside narrow peaks and in dips. Those at the Fermi level are averaged over about 0.1 eV, so beside a steep edge they take in its tail.", "The rest of the states lies in shells that aren't named, such as most elements' outer s, or in no orbital, as between the atoms. Most metals' empty p shells aren't projected on, so their neighbours' counts and shares take in part of that weight.", "The empty d shell of Ba is projected on for the shares, and not for the counts.", "The d shell of Ba is wide enough to take in part of the neighbours' states, so its weight at the Fermi level can be too high.", "These states are calculated without spin–orbit coupling, which would split Ba 5p."], "values": {"filled_shells": {"Ba 5p": {"electrons_per_atom": 5.9, "centre_eV": -13.35, "lower_mark_eV": -13.8, "upper_mark_eV": -11.1}, "Ru 4d": {"electrons_per_atom": 7.2, "centre_eV": -2.8, "lower_mark_eV": -5.8, "upper_mark_eV": -0.9}, "Ga 4s": {"electrons_per_atom": 1.3, "centre_eV": -6.55, "lower_mark_eV": -8.4, "upper_mark_eV": -2.7}, "Ga 4p": {"electrons_per_atom": 2.2, "centre_eV": -2.84, "lower_mark_eV": null, "upper_mark_eV": -0.6}, "C 2p": {"electrons_per_atom": 3.1, "centre_eV": -4.61, "lower_mark_eV": -6.6, "upper_mark_eV": -2.3}}, "states_at_the_fermi_level_per_eV_per_atom": 0.26, "mean_states_per_eV_per_atom_in_ranges_from_the_fermi_level": {"−1.5 to 0 eV": 0.56, "−0.3 to 0 eV": 0.41, "0 to 0.3 eV": 0.16, "0 to 1.5 eV": 0.53}, "shares_at_the_fermi_level_percent": {"Ru 4d": 38, "Ga 4p": 31, "Ba 5d": 14, "C 2p": 6, "Ga 4s": 4, "the rest": 7}, "states_at_the_fermi_level_per_eV_per_atom_of_its_element": {"Ba 5d": 0.22, "Ru 4d": 0.29, "Ga 4s": 0.028, "Ga 4p": 0.24, "C 2p": 0.097}}, "structure": {"cell": {"a": 4.121, "c": 6.136}, "sites": [["Ba", "1a", 0, 0, 0], ["Ru", "2e", 0, 0.5, 0.5], ["Ga", "2h", 0.5, 0.5, 0.2468], ["C", "1b", 0, 0, 0.5]], "relaxed_in": "r²SCAN", "starting_structure": "a calculated one from the Alexandria database"}, "ground_state": {"method": "r²SCAN", "program": "our DFT code", "energy_above_hull_meV_per_atom": 29, "magnetic_order": "none"}, "notes_on_the_results": {"notes": ["Part of Ga 4p lies far down, among the s bands, which pull its lower mark down to −8.7 eV, so that isn't given as a value.", "Within 1.5 eV of the Fermi level the density of states, per eV and atom and averaged over about 0.1 eV, is highest (1.15) at +1.20 eV. Within 1.5 eV of the Fermi level it is lowest (0.12) at +0.25 eV."]}, "run_times": {"this_property": ["Our DFT code, r²SCAN single point with density of states, 2 runs (6 atoms, 486 k-points, 2,816-point k-mesh for the density of states): 17 to 38 s each on 4 vCPUs.", "Of these, the runs added for the analysis of the shells (methods run: r²SCAN) used 68 vCPU-seconds.", "Of these, the runs added for the analysis of the Fermi level (methods run: r²SCAN) used 2.5 vCPU-minutes.", "A calculation may also rest on runs that weren't added for it."]}}